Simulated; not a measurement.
{"formula": "Mg15ZnO16", "space_group": "P4/mmm", "property": "Seebeck coefficient against doping and temperature", "of": {"carriers": "holes"}, "method": {"name": "Boltzmann equation at a constant relaxation time, on HSE06's bands with spin–orbit coupling", "program": "The DFT code and BoltzTraP2 26.3.1", "known_error": "In our only tests with gaps over 1 eV in r²SCAN, on three oxides and TiCoSb, whose gaps reach 2.2 eV, it fell short of all 14 measured coefficients, typically by a third. Our tests had bands that were fitted to HSE06's levels at fewer k-points. Our checks add no k-points between the lines that a note describes, so a value can occasionally be off by several times what they show, above all where many bands cross near an edge, as in a supercell."}, "notes": ["But for a few atoms, the crystal's cell is nearly 16 copies of a smaller one. The smaller cell's bands and phonon branches are folded into this one's zone, so a gap may be direct, or a state or mode lie at Γ, only by that folding.", "Each mass is that of one parabolic band with as many holes and the same conductivity or Seebeck coefficient.", "The values without an axis are for grains of all orientations side by side.", "While one sign of carrier conducts, the coefficient depends on how the relaxation time changes with energy, and not on its length. The second set of values has scattering in proportion to the density of states, which in doped crystals missed measurements by more, nearly always falling short, and sometimes had the wrong sign.", "Doping only moves the Fermi level in the static crystal's bands, which is crude at 10²¹ per cm³. Phonon drag and polarons are left out, and whether the crystal can be so doped or so heated isn't calculated.", "The remaining notes are on the crystal's structure and ground state.", "The gap in r²SCAN is typically 20 to 30% too narrow, by our tests."], "caution": "Some of these results are doubtful; see the notes after them.", "structure": {"cell": {"a": 5.952, "c": 8.418}, "sites": [["Mg", "1a", 0, 0, 0], ["Mg", "1b", 0, 0, 0.5], ["Mg", "1c", 0.5, 0.5, 0], ["Mg", "2e", 0, 0.5, 0.5], ["Mg", "2f", 0, 0.5, 0], ["Mg", "8r", 0.25, 0.25, 0.2501], ["Zn", "1d", 0.5, 0.5, 0.5], ["O", "2g", 0, 0, 0.2497], ["O", "2h", 0.5, 0.5, 0.2471], ["O", "4i", 0, 0.5, 0.2504], ["O", "4j", 0.2499, 0.2499, 0], ["O", "4k", 0.2473, 0.2473, 0.5]], "relaxed_in": "r²SCAN", "starting_structure": "a guess, made by putting other elements into another crystal's structure, and relaxing or resizing it with learned potentials"}, "values": {"net_doping_per_cm3": [1e+18, 1e+19, 1e+20, 1e+21], "seebeck_coefficient_microvolt_per_K": {"300 K": [686, 488, 294, 135], "600 K": [788, 590, 393, 205], "900 K": [837, 639, 441, 247]}, "seebeck_coefficient_with_scattering_by_density_of_states_microvolt_per_K": {"300 K": [627, 429, 232, 66], "600 K": [728, 530, 333, 154], "900 K": [793, 594, 397, 210]}, "seebeck_coefficient_by_axis_microvolt_per_K": {"a": {"300 K": [675, 477, 282, 118], "600 K": [773, 574, 377, 190], "900 K": [826, 628, 430, 238]}, "c": {"300 K": [896, 697, 491, 245], "600 K": [873, 674, 474, 264], "900 K": [878, 680, 481, 277]}}, "conductivity_over_relaxation_time_1e18_per_ohm_m_s": {"300 K": [0.0078, 0.078, 0.76, 6.5], "600 K": [0.0059, 0.059, 0.59, 5.5], "900 K": [0.005, 0.05, 0.5, 4.8]}, "conductivity_over_relaxation_time_by_axis_1e18_per_ohm_m_s": {"a": {"300 K": [0.011, 0.11, 1.1, 8.5], "600 K": [0.0075, 0.075, 0.74, 6.6], "900 K": [0.006, 0.06, 0.59, 5.5]}, "c": {"300 K": [0.0012, 0.012, 0.13, 2.5], "600 K": [0.0028, 0.028, 0.29, 3.2], "900 K": [0.0032, 0.032, 0.32, 3.3]}}, "fermi_level_below_the_valence_band_top_eV": {"300 K": [-0.15, -0.09, -0.03, 0.06], "600 K": [-0.36, -0.24, -0.12, 0.02], "900 K": [-0.59, -0.41, -0.23, -0.04]}, "conductivity_mass_in_electron_masses": {"300 K": [3.6, 3.6, 3.7, 4.3], "600 K": [4.7, 4.7, 4.8, 5.2], "900 K": [5.6, 5.6, 5.6, 5.9]}, "seebeck_mass_in_electron_masses": {"300 K": [4.4, 4.5, 4.5, 5.2], "600 K": [4.9, 4.9, 4.9, 5.0], "900 K": [4.8, 4.8, 4.8, 4.7]}, "highest_power_factor_over_relaxation_time_1e10_W_per_m_K2_s": {"300 K": 12, "600 K": 23, "900 K": 29}, "doping_at_that_power_factor_per_cm3": {"300 K": 1e+21, "600 K": 1e+21, "900 K": 1e+21}, "seebeck_coefficient_at_that_power_factor_microvolt_per_K": {"300 K": 135, "600 K": 205, "900 K": 247}, "gap_of_these_bands_eV": 6.08}, "ground_state": {"method": "r²SCAN", "program": "dft", "energy_above_hull_meV_per_atom": 6, "magnetic_order": "none"}, "notes_on_the_results": {"notes": ["HSE06's levels were calculated at every k-point. A rough fit to them, from r²SCAN's bands, served only to choose the first of those k-points.", "The bands have a gap of 6.08 eV, against a gap of 5.03 eV in r²SCAN with spin–orbit coupling.", "Within 0.3 eV of their top, the valence bands have maxima at Z (one valley), at R (2 valleys, 0.12 eV lower), at Γ (one valley, shared by 2 bands, 0.14 eV lower), at M (one valley, 0.15 eV lower) and further off at other points. Valleys with a barrier of under 15 meV between them count as one. Where two bands cross, the interpolation can make the crossing look like a valley.", "The sums count the calculated bands' states within 1.2 eV of the band edges, with BoltzTraP2's limit on the Fermi function's argument (fd._FD_XMAX) set to 60. For the second set, our script finds the mean squared velocity at each energy in bins of 0.005 meV, on up to eight randomly shifted k-meshes.", "BoltzTraP2 interpolated the bands from 206 k-points that symmetry leaves distinct, and misses further points near the edges by about 1 meV. The crystal's lattice planes lie up to 8.4 Å apart, so each k-point near a band edge was put on a line of 12 across the zone, at right angles to those planes. As a check, the sums were repeated with lines of half as many, and with a Fourier series that is smoother from one line to the next, each time with other random shifts. That changes the given tables of Seebeck coefficients and conductivities by 3% or less, with a coefficient's size taken as at least 86 μV/K and at most 500.", "The highest power factor is sought among the dopings of 10¹⁷ to 10²¹ per cm³ that give the coefficient the carriers' own sign, and leave the Fermi level within 0.5 eV of the gap. At 300, 600 and 900 K it is still rising at one of those limits."]}, "run_times": {"this_property": ["r²SCAN+SOC single point with band energies, 4 runs (32 atoms, 36 k-points): from 15 s (bands at 6 k-points) to 42 s (bands at 56 k-points) on 16 vCPUs (AMD EPYC), summing to 1.7 min.", "Gaussian-process model of a hybrid's correction to the bands, 4 runs: 1 to 2 s each on 4 vCPUs (Intel Xeon), summing to 7 s.", "HSE06+SOC single point with band energies, 7 runs (32 atoms, 18 k-points, bands at 6 k-points, light settings): 63 to 83 s each on 32 vCPUs (AMD EPYC), summing to 8.2 min.", "HSE06+SOC single point with band energies, 9 runs (32 atoms, 18 k-points, light settings): from 4.2 min (bands at 26 k-points) to 14 min (bands at 25 k-points) on 32 vCPUs (Intel Xeon), summing to 70 min.", "BoltzTraP2, band interpolation and Boltzmann transport, 3 runs (32 atoms, 20 bands): from 32 s (138 irreducible k-points) to 43 s (206 irreducible k-points) on 4 vCPUs (AMD EPYC), summing to 1.8 min.", "BoltzTraP2, band interpolation and search for valleys (32 atoms, 20 bands, 75 irreducible k-points): 4 s on 4 vCPUs (AMD EPYC).", "Together these used 42 vCPU-hours."]}}